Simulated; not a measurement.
{"formula": "CaZnFe(AsO4)2(O2)", "space_group": "P-1", "property": "a calculation that gave no result", "of": {"calculation": "the phonons' Boltzmann equation", "settings": {"functional": "r2SCAN+U", "temperature": 300, "grain": 100}}, "method": {"name": "the phonons' Boltzmann equation, for the crystal as relaxed in r²SCAN+U (U = 2.5 eV on Fe)", "program": "dft"}, "notes": ["The remaining notes are on the crystal's structure and ground state.", "In our tests on oxides, the gap in r²SCAN with a U missed measured ones by 0.5 eV on average, and was about as often too wide as too narrow.", "r²SCAN+U can choose the wrong magnetic order, or give one to a crystal that really has none."], "structure": {"cell": {"a": 5.202, "b": 5.258, "c": 7.41, "alpha": 73.66, "beta": 73.82, "gamma": 76.55}, "sites": [["Ca", "1a", 0, 0, 0], ["Zn", "1g", 0, 0.5, 0.5], ["Fe", "1f", 0.5, 0, 0.5], ["As", "2i", 0.4374, 0.4203, 0.7889], ["O", "2i", 0.0841, 0.0845, 0.4536], ["O", "2i", 0.2214, 0.665, 0.2491], ["O", "2i", 0.277, 0.2735, 1.0037], ["O", "2i", 0.3375, 0.3105, 0.6211], ["O", "2i", 0.3474, 0.7618, 0.7443]], "relaxed_in": "r²SCAN+U (U = 2.5 eV on Fe)", "starting_structure": "a calculated one from the Alexandria database"}, "ground_state": {"method": "r²SCAN+U", "program": "dft", "energy_above_hull_meV_per_atom": 88, "magnetic_order": "antiferromagnetic"}, "notes_on_the_results": {"notes": ["The conductivity isn't settled, since in 1 of the first 2 pairs of displaced supercells the electrons settled with other magnetic moments than the crystal's at rest."]}, "run_times": {"this_calculation": ["Drawing of randomly displaced supercells: 3 s on 4 vCPUs (AMD EPYC).", "r²SCAN+U single point, 4 runs (spin-polarised): from 48 s (90 atoms, 2×2×2 k-mesh) to 1.7 min (150 atoms, 6 k-points) on 16 vCPUs (AMD EPYC), summing to 5.0 min.", "Together these used 80 vCPU-minutes."]}}